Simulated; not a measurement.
{"formula": "Na2SrPuSe4", "space_group": "P2/m", "property": "effective masses", "method": {"name": "r²SCAN+rVV10 without spin–orbit coupling or phonons, as the bare bands' conductivity masses, averaged over each edge's carriers at 300 K", "program": "The DFT code and BoltzTraP2 26.3.1", "known_error": "We have no test on magnets or on bands as narrow as its electrons', whose masses depend strongly on the functional, and whose real carriers often hop as small polarons."}, "notes": ["A carrier's mass is the harmonic mean over directions.", "The distance to the next band is the least at one k-point, among the states within 0.1 eV of the edge.", "The moments are held in their order, which a real crystal may have lost at 300 K. Another order, even of nearly the same energy, can halve or double a heavy mass.", "Values are capped at 50 mₑ. A heavier mass is only rough, and the interpolation's noise can make it far too light.", "In reality an actinide's 5f bands are much changed by spin–orbit coupling and by correlation, which are left out, so the figures for any edge that is made of them are only a rough guide.", "The remaining notes are on the crystal's structure and ground state.", "A partly filled 5f shell has several states in r²SCAN, and a calculation can end in one that is up to 0.1 eV per atom above the lowest, with another gap and another ranking of the magnetic orders.", "r²SCAN puts the filled 5f levels of plutonium too high and the empty ones too low, so the real gap may be much wider than r²SCAN's.", "The ground state's two gaps alone don't show whether spin–orbit coupling has inverted the bands.", "With spin–orbit coupling a gap in r²SCAN+rVV10 is usually too narrow, unless the bands are inverted, so it needn't be nearer the real one than the gap without.", "r²SCAN+rVV10 can choose the wrong magnetic order, or give one to a crystal that really has none."], "caution": "Some of these results are doubtful; see the notes after them.", "values": {"electron_mass_mₑ": 3.7, "electron_masses_by_direction_mₑ": {"along b": 2.4, "along c": 2.6, "normal to the bc plane": "over 50"}, "electron_density_of_states_mass_mₑ": 3.7, "effective_density_of_conduction_states_at_300_K_per_cm3": 1.8e+20, "distance_to_the_next_conduction_band_of_its_spin_eV": 0.05, "hole_mass_mₑ": 2.4, "hole_masses_by_direction_mₑ": {"along b": 1.2, "at 8° from c": 3.2, "at 8° from the normal to the bc plane": 7.9}, "hole_density_of_states_mass_mₑ": 5.0, "effective_density_of_valence_states_at_300_K_per_cm3": 2.8e+20, "distance_to_the_next_valence_band_of_its_spin_eV": 0.0}, "structure": {"cell": {"a": 7.235, "b": 4.269, "c": 7.41, "beta": 109.55}, "sites": [["Na", "1a", 0, 0, 0], ["Na", "1f", 0, 0.5, 0.5], ["Sr", "1e", 0.5, 0.5, 0], ["Pu", "1g", 0.5, 0, 0.5], ["Se", "2m", 0.2607, 0, 0.7287], ["Se", "2n", 0.2661, 0.5, 0.2741]], "relaxed_in": "r²SCAN+rVV10", "starting_structure": "a calculated one from the Alexandria database"}, "ground_state": {"method": "r²SCAN+rVV10", "program": "dft", "energy_above_hull_meV_per_atom": 33, "magnetic_order": "antiferromagnetic"}, "notes_on_the_results": {"notes": ["Spin–orbit coupling, which is left out, takes much of r²SCAN+rVV10's gap, so the real masses may be far from these, and even several times lighter.", "Electrons: 2.41 mₑ along b, 2.59 along c and 490 normal to the bc plane, with a harmonic mean of 3.74. Their density-of-states mass, with all bands and valleys, is 3.73 mₑ. At the edge's own wavevector, the next band of its spin lies 0.15 eV higher. Among the states within 0.1 eV of the edge, that vertical distance falls to about 0.05 eV.", "The gap of these bands, 0.54 eV, is well under HSE06's, 1.09, so their edges may be other states than the real ones, or have other shapes.", "The magnetic cell is twice as large as the crystal's primitive cell. That folds the bands, so the next band can be the same one, brought from another wavevector.", "The remaining notes are on the crystal's structure and ground state.", "The ground state's moments on plutonium are the spins alone, without the orbital moments that spin–orbit coupling brings. The real moments on plutonium, and their order, may be quite different, or they may vanish."]}, "run_times": {"this_property": ["r²SCAN+rVV10 single point with band energies, 6 runs (16 atoms, 100 k-points, spin-polarised): from 72 s (bands at 44 k-points) to 3.7 min (bands at 287 k-points) on 16 vCPUs (Intel Xeon), summing to 17 min.", "BoltzTraP2, band interpolation and Boltzmann transport (16 atoms, 18 bands, 815 irreducible k-points): 32 s on 4 vCPUs (AMD EPYC).", "Together these used 4.7 vCPU-hours."]}}